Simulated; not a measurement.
{"step": "Ni(CO)4* → Ni(CO)3* + CO*", "covered_by": "CO*, 8 in the cell, or 6.9 a nm²", "face": "NiSi(111)", "about": "Part of a network of reactions for the thermal atomic layer deposition of NiSi on itself. The slab was cut from the crystal at rev-vdW-DF2's lattice (a = 5.156, b = 3.364, c = 5.600 Å), and is 8.2 Å thick, with its lowest 57% of atoms held and Ni and Si outermost. In rev-vdW-DF2 it had the lowest surface energy, by only 1 to 3%, of 39 endings of 9 low-index faces that aren't polar, each in its smallest cell, at chemical potentials midway between those of the film's equilibria with its two neighbouring solids. In rev-vdW-DF2's tests of this slab with Cl, CO and an adatom, a finer k-mesh than the energies' moved an energy of adsorption by up to 0.01 eV (0.8%), a wider cell (where the site was the same) by 0.009 eV (0.7%), and more held layers by 0.03 eV (2.3%), where the percentages are of those energies' mean size.", "method": "Plane-wave PAW DFT in our DFT code. rev-vdW-DF2 made the structures and vibrations, from starts that learned potentials proposed, and r²SCAN+rVV10, optB88-vdW and RPBE are single points on those structures. optB88-vdW is close kin to rev-vdW-DF2, so their agreement shows little. RPBE has no dispersion, so it binds large fragments too weakly, to the slab and to each other. A star marks what is adsorbed. Energies are electronic, with no zero-point energy unless they say so. PET-MAD ran with D3 dispersion. The slab is Ni42Si48, with its lowest 51 atoms held, in a cell of 1.16 nm² by 25 Å, with a dipole correction. Its k-mesh is 2×2 shifted for structures and 3×3 shifted for energies, which are extrapolated from a Gaussian smearing of 0.2 eV. Each energy had a search for lower electronic states. rev-vdW-DF2's also tested for a magnet, and the other methods have spin only where it found one. In a bond or a structure the slab's atoms are marked (s) and the layer's (l), and z is from the slab's highest atom under the layer alone. Atoms count as bonded within 1.22 times the sum of their covalent radii plus 0.1 Å, and hollows of different stacking aren't told apart. Wavenumbers are with the slab held still, so by the reduced mass the stretch of a bond to one of its atoms is too low, by up to about half where that atom is much the lighter. The layer is held still too, so the stretch of a heavy atom's bond to one of its light atoms can be several times too low. The layer's copies are spectators, and whatever the equation names is added to them. Every structure has that same count, which stay whole on the slab but are arranged anew, and its energy is taken against the layer alone, as its own search arranged it, which needn't be the lowest way. What is added can squeeze the spectators into the rest of a small cell, which can cost more than on a wide face at this coverage. Only a metal atom that is added, bare or in a complex, may bond to spectators, and not if one of its ligands is their like. Any other bond to one counts as another species, and so as another step. Whether such a layer would form, or last at a process's temperature, isn't tested here. Each reactant and product is at its lowest found, in a cell of its own with the whole layer. But Ni(CO)4* was sought by landing the free molecule, so a lower form may lie behind a barrier. A path may pass through such a form, and the values still count from the given one.", "the_layer_alone_in_rev-vdW-DF2": {"copies_by_their_bonds": {"C to 1 Ni": 4, "C to 2 Si": 2, "C to 1 Ni and 3 Si; O to 1 Si": 2}, "it_rebuilds_the_face": "It moves atoms of the slab by up to about 0.9 Å."}, "search": "The learned potential PET-MAD began 18 scans and 40 guesses with the bonds half made, tried tops in 64 further arrangements of the spectators, and refined the lowest. DFT tried 2 of its lowest paths, and a lower one may exist. Moves between sites, of the spectators too, are taken to be faster than the step.", "known_errors": ["Against 15 barriers of small molecules on Ru, Rh, Ir and NiAl, derived from measurements (three are those of functionals that match molecular beams, one of them RPBE), the mean absolute error was 0.41 eV (46% of the mean size) in rev-vdW-DF2, 0.50 (55%) in r²SCAN+rVV10, 0.35 (39%) in optB88-vdW and 0.16 (18%) in RPBE. On average rev-vdW-DF2 put the 7 from the gas 0.56 eV (77%) too low, the 5 splittings on the surface 0.29 eV (31%) too low and the 3 recombinations 0.28 eV (22%) too high. In rev-vdW-DF2, 29 differences between them of over 0.2 eV (0.87 on average) were 58% off, and 86% had the right sign. So rev-vdW-DF2 missed our pass mark (0.2 eV and 25%, with differences under 50% off and 85% right in sign). RPBE met it. Trends between faces are barely tested. No measured case had a halogen, a precursor or a large ligand, or was on Mo or a silicide.", "In all 26 whole reactions that were checked against tabulated enthalpies (of metal halides, carbonyls and RuO₄), all four methods put the way from the gaseous precursor to the film too far uphill, by a mean 1.6 to 1.9 eV a molecule (47% to 57% of the mean size). Their spread doesn't show this error, and how it's shared among the steps is unknown.", "That check is of clean faces. Among spectators only two values were checked, water's binding among O on Ru and CO's barrier to burning among O on Rh (with 0.44 of a layer, against the measured 0.5), and the mean absolute error was 0.18 eV (20% of the mean size) in rev-vdW-DF2, 0.33 (37%) in r²SCAN+rVV10, 0.18 (21%) in optB88-vdW and 0.27 (30%) in RPBE. These are too few for a pass.", "A lower arrangement may exist. A fragment that is no step's reactant has seldom had such a start.", "Of 161 random states and tops on covered faces, a search twice as long from another seed found one lower by over 0.1 eV for 29 (18%), by 1.12 eV at most, and only a higher one for 25. It found one for 1 of the 2 that had none.", "In 14 random cases with no spin in the narrower cells, VASP's r²SCAN+rVV10 gave the saddles' heights over their two ends within 0.008 eV of this program's on average (1.0% of their mean size), and 0.04 eV at worst."], "outcome": "The top is a saddle that was converged on DFT's forces, with a negative curvature along its mode. DFT relaxations from its two sides gave the structures before and after it. Those could stop at 0.05 eV/Å, so either may be a shelf and no true minimum.", "top_above_the_reactants_eV": {"covered": {"rev-vdW-DF2": 0.34, "r²SCAN+rVV10": 0.22, "optB88-vdW": 0.5, "RPBE": 1.59, "range": "1.37 eV, 207% of their mean size (0.28 eV without RPBE)"}, "clean": {"rev-vdW-DF2": 0.22, "r²SCAN+rVV10": 0.21, "optB88-vdW": 0.26, "RPBE": 0.2}}, "top_above_the_free_molecule_eV": {"covered": {"rev-vdW-DF2": -0.09, "r²SCAN+rVV10": -0.3, "optB88-vdW": -0.13, "RPBE": 1.99, "range": "2.29 eV, 365% of their mean size (0.21 eV without RPBE)", "signs": "differ, but only by RPBE's"}, "clean": {"rev-vdW-DF2": -0.93, "r²SCAN+rVV10": -1.26, "optB88-vdW": -0.82, "RPBE": 0.71}}, "rise_of_the_top_from_the_clean_face_eV": {"rev-vdW-DF2": 0.84, "r²SCAN+rVV10": 0.96, "optB88-vdW": 0.69, "RPBE": 1.28, "range": "0.59 eV, 63% of their mean size (0.27 eV without RPBE)", "signs": "agree"}, "entrance": "PET-MAD pressed the molecule through the layer onto the slab and lifted it off in several ways, and DFT relaxed only the highest point of the lowest one or two, with the height of its centre held and springs that keep its bonds from stretching far, which can raise it. A point whose layer then moved by over 0.8 Å is passed over, so the easiest way in may be lower. It lay 5.2 Å from the slab, and at -0.20 eV against the free molecule in rev-vdW-DF2. So no clear barrier over the gas was seen, but the potential may hide one further in.", "rates": {"about": "By transition-state theory, at kT/h over the highest in free energy of the top and the two sides, with no tunnelling, diffusion or count of equivalent paths. Where two fragments meet, a constant is per site, and is to be multiplied by both coverages. The adsorbate's atoms vibrate harmonically on a rigid slab, with imaginary modes and those under 50 cm⁻¹ raised to that, which understates the entropy of what is loosely bound. They leave out the layer's own vibrations and the entropy of its arrangements. The products apart have no energy here, so no rise to them is counted.", "°C": [200, 300, 400], "forward": {"rev-vdW-DF2_zero_point_change_to_the_top_eV": -0.03, "rev-vdW-DF2_prefactor_over_the_top_at_300_°C_per_s": "6.7e+09", "log10_rate_constant_per_s": {"rev-vdW-DF2": [6.6, 7.1, 7.5], "r²SCAN+rVV10": [7.8, 8.1, 8.4], "optB88-vdW": [4.8, 5.7, 6.3], "RPBE": [-6.7, -3.9, -1.9], "range": [14.5, 12.0, 10.3], "range_without_RPBE": [3.0, 2.4, 2.1]}}, "from_the_gas": {"about": "Of an ideal gas that is trapped at every collision, and then either leaves or takes this step, on 15 sites a nm². It assumes a free way to where the path begins, which may be a ready hole in the layer, so the real chance may be orders of magnitude lower.", "collisions_per_site_and_s_at_10_Pa": [6200.0, 5600.0, 5200.0], "log10_chance_per_collision_if_the_way_in_is_free": {"rev-vdW-DF2": [-5.9, -5.9, -5.9], "r²SCAN+rVV10": [-3.6, -4.0, -4.3], "optB88-vdW": [-5.4, -5.6, -5.6], "RPBE": [-28.0, -24.2, -21.5], "range": [24.4, 20.2, 17.2], "range_without_RPBE": [2.3, 1.9, 1.6]}}}, "in_rev-vdW-DF2": {"apart": {"Ni(CO)4*": "it lies clear of the slab"}, "along_the_path": {"before": {"eV_against_the_top_on_the_structures_mesh": -0.05, "parting_Ni1–C4_Å": 1.96, "bonded": "Ni to 1 Ni and 2 Si; C to 1 Ni; C to 1 Ni and 3 Si; O to 1 Si"}, "top": {"eV_against_the_top_on_the_structures_mesh": 0.0, "parting_Ni1–C4_Å": 2.28, "bonded": "Ni to 1 Ni and 3 Si; C to 1 Ni; C to 1 Ni and 3 Si; O to 1 Si"}, "after": {"eV_against_the_top_on_the_structures_mesh": -0.11, "parting_Ni1–C4_Å": 3.0, "bonded": "Ni to 1 Ni and 3 Si; C to 1 Ni; C to 1 Ni and 3 Si; O to 1 Si"}}, "at_the_top": {"bonds_to_the_slab_Å": {"Ni1–Si(s)": [2.55, 2.69, 2.8], "Ni1–Ni(s)": [2.6], "C4–Ni(s)": [1.83], "C6–Si(s)": [1.9, 1.93, 2.4], "C6–Ni(s)": [2.11], "O7–Si(s)": [1.72]}, "own_bonds_Å": {"Ni1–C2": 1.83, "C2–O3": 1.14, "Ni1–C4": 2.28, "C4–O5": 1.16, "Ni1–C6": 2.12, "C6–O7": 1.44, "Ni1–C8": 1.8, "C8–O9": 1.15}, "bader_charge_e": -2.31, "bader_charges_e": {"Ni1": 0.4, "C2": 1.03, "O3": -1.07, "C4": 0.83, "O5": -1.08, "C6": -1.03, "O7": -1.25, "C8": 0.94, "O9": -1.07}, "work_function_eV": {"the_layer_alone": 5.55, "with_it": 5.49}, "wavenumbers_cm-1": "72i 67 80 91 98 107 109 114 133 264 272 292 323 363 378 381 397 418 437 479 500 596 643 895 1913 2024 2069", "to_the_nearest_spectators_Å": ["O9–O(l) 2.86", "C4–C(l) 3.11", "O7–C(l) 3.14"], "structure_Å": "Ni1 0.00 0.00 1.37; C2 -0.27 -1.11 2.80; O3 -0.25 -1.71 3.77; C4 -2.12 0.76 1.67; O5 -2.58 0.95 2.72; C6 0.47 -1.72 0.23; O7 0.82 -2.86 1.02; C8 0.86 1.26 2.32; O9 1.33 1.91 3.14; Si(s) -1.16 -1.47 -0.71; Ni(s) -1.98 0.71 -0.15; Si(s) 0.12 1.70 -0.53; Si(s) 1.94 -0.62 -0.39; Ni(s) 1.02 -2.30 -1.73; Si(s) 1.67 -3.76 -0.17; O(l) 2.36 3.61 1.09; C(l) -1.15 3.72 1.66; C(l) 3.94 -2.57 1.19"}}, "notes": ["Ni(CO)4* is bound differently on the clean face (Ni to 1 Ni and 2 Si; C to 1 Ni; C to 1 Ni and 2 Si; O to 1 Si), so the two faces' values are of unlike states.", "On the clean face, the Ni–C distance is already 2.46 Å in the minimum before the saddle, which is past what counts as a bond.", "In RPBE the reactant lies above the free molecule at this structure, so barriers and rates from that state mean little there."], "doubts": ["Some of these results are doubtful; see the notes after them."], "notes_on_the_results": {"doubts": ["Ni(CO)4*, with the layer, moves an atom of the slab by about 0.88 Å, so it doesn't simply lie on the face as that was cut.", "In rev-vdW-DF2 2 of 5 starts of Ni(CO)4* on the clean face didn't stay as they were. The lowest of those became Ni(CO)3* + CO*, 0.41 eV below the given state, which may be short-lived.", "The top, with the layer, moves an atom of the slab by about 0.78 Å, so it doesn't simply lie on the face as that was cut."]}, "run_times": ["a search for a fragment's layers with the learned potential PET-MAD (132 atoms): 4,384 s on 16 vCPUs (AMD EPYC).", "anneals by molecular dynamics, and relaxations with a learned potential, and not DFT (106 atoms): 77 s on one shared H100.", "relaxations with a learned potential, and not DFT (106 atoms): 1 s on one shared H100.", "rev-vdW-DF2 relaxation of a slab in our DFT code, 5 runs (106 atoms): 84 to 213 s each on 16 vCPUs (AMD EPYC).", "rev-vdW-DF2 single point on a slab in our DFT code, with a search for lower electronic states, 3 runs (106 to 115 atoms): 31 to 502 s each on 16 vCPUs (AMD EPYC, Intel Xeon).", "a search for a fragment's poses with the learned potential PET-MAD (99 atoms): 2,211 s on 16 vCPUs (Intel Xeon).", "a search for a step's saddles with the learned potential PET-MAD, 2 runs (99 to 115 atoms): 1,168 to 1,920 s each on 16 vCPUs (AMD EPYC).", "a search for a fragment's poses among spectators with the learned potential PET-MAD (115 atoms): 1,969 s on 16 vCPUs (Intel Xeon).", "rev-vdW-DF2 search for a saddle and its ends in our DFT code, with the learned potential PET-MAD choosing the steps (115 atoms): 551 s on 16 vCPUs (AMD EPYC).", "r²SCAN+rVV10 single point on a slab in our DFT code, with a search for lower electronic states, 2 runs (106 to 115 atoms): 243 to 287 s each on 16 vCPUs (AMD EPYC, Intel Xeon).", "optB88-vdW single point on a slab in our DFT code, with a search for lower electronic states, 2 runs (106 to 115 atoms): 82 to 87 s each on 16 vCPUs (AMD EPYC, Intel Xeon).", "RPBE single point on a slab in our DFT code, with a search for lower electronic states, 2 runs (106 to 115 atoms): 71 to 72 s each on 16 vCPUs (AMD EPYC, Intel Xeon).", "rev-vdW-DF2 force constants of an adsorbate by finite differences in our DFT code, 2 runs (115 atoms): 472 to 997 s each on 16 vCPUs (AMD EPYC, Intel Xeon)."]}